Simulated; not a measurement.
{"formula": "NbO2", "space_group": "I4_1/a", "property": "relaxed structure and formation energy", "method": {"name": "r²SCAN", "program": "dft", "known_error": "On oxides and halides in our tests, it missed measured formation enthalpies by 0.07 eV per atom and volumes by 1% on average. Its competing phases and elements may have used one too. Put on one zero, their energies agreed within 0.13 meV per atom in nine of ten, but about one magnetic run in fifty ended in another state."}, "notes": ["A learned potential took the relaxation's first steps, and DFT finished it. No distortion of lower symmetry was looked for, except any that an order of spins or orbitals brings, so the crystal may be unstable against one.", "The hull is built from a list of measured and predicted phases of these elements, in the same method. Most of those were relaxed by a learned potential and then loosely by DFT, which in a few left the potential's cell as it was.", "In our tests the cohesive energies of 22 transition metals missed by 0.4 eV per atom on average, and a compound carries its elements' errors in proportion.", "A label such as O1 counts that element's sites, in the structure's order.", "A crystal with this formula and space group has been made, but this one began from another, predicted structure, and needn't have the same arrangement of atoms.", "The formation energy is relative to bcc Nb and O₂ molecules.", "The relaxed crystal is itself among the listed phases, one from the Materials Project."], "caution": "Some of these results are doubtful; see the notes after them.", "values": {"formation_energy_eV_per_atom": -2.793, "energy_above_hull_meV_per_atom": 0, "cohesive_energy_eV_per_atom": 6.83, "band_gap_eV": 0.51, "gap_is_direct": false, "least_direct_gap_eV": 0.79, "density_g_per_cm3": 5.9, "volume_Å3_per_atom": 11.72, "magnetic_order": "none", "dimensions_of_bonding": 3, "is_polar": false, "nearest_neighbours_Å": {"Nb–O": 1.92}, "neighbours": {"Nb": "6 O at 1.92 to 2.18 Å and 1 Nb at 2.69 Å [NbO₆ octahedron, uneven bonds, angles 79 to 99°]", "O1": "3 Nb (1 at 1.92, 1 at 2.14 and 1 at 2.18 Å)", "O2": "3 Nb (1 at 2.01, 1 at 2.04 and 1 at 2.08 Å)"}, "lowest_mixture_of_other_formulas": [{"formula": "Nb12O29", "space_group": "C2/m", "share_of_atoms": 0.621, "formation_energy_eV_per_atom": -2.881, "structure_is_from": "the Materials Project"}, {"formula": "Nb2O3", "space_group": "R-3", "share_of_atoms": 0.379, "formation_energy_eV_per_atom": -2.586, "structure_is_by_analogy": true}], "energy_above_that_mixture_meV_per_atom": -23}, "measured": ["Measured on NbO2 (distorted rutile (tetragonal), I41/a): band gap 0.76 eV (film, 300 K, spectroscopic ellipsometry and absorption spectroscopy).", "Measured on NbO2 (tetragonal, I41/a): cohesive energy 6.9272 eV per atom (0 K).", "Measured on NbO2 (tetragonal, I41/a): density 5.9 g/cm³ (theoretical density).", "Measured on NbO2 (tetragonal, I41/a): formation enthalpy -807 kJ/mol (298 K).", "Measured on NbO2 (deformed rutile, I41/a): formation enthalpy -190.4 kcal/mol (298.15 K, third-law analysis of data at 1673-1823 K, H2 reduction equilibrium).", "Measured on NbO2 (deformed rutile, I41/a): formation enthalpy -190.4 kcal/mol, or -2.752 eV/atom (298.15 K, third-law analysis of data at 1673-1823 K, H2 reduction equilibrium)."], "structure": {"origin_choice": 2, "cell": {"a": 9.688, "c": 5.991}, "sites": [["Nb", "16f", 0.0115, 0.0078, 0.2767], ["O", "16f", 0.1027, 0.4012, 0.0078], ["O", "16f", 0.1094, 0.3851, 0.4868]], "relaxed_in": "r²SCAN", "before_relaxation": {"source": "a calculated one from the Open Quantum Materials Database", "space_group": "I4_1/a", "origin_choice": 2, "cell": {"a": 9.707, "c": 6.037}, "sites": [["Nb", "16f", 0.0127, 0.0058, 0.2753], ["O", "16f", 0.1031, 0.4028, 0.0114], ["O", "16f", 0.1077, 0.3839, 0.4821]]}}, "notes_on_the_results": {"notes": ["With a gap as narrow as this crystal's, r²SCAN can put the wrong valley lowest, as it does in Ge.", "Through its 6 O, Nb shares edges with 2 Nb, and corners with 8 Nb (Nb–O–Nb 122 to 148°).", "Another structure of this formula, one built by analogy with a form of VO₂, in space group P2_1/c, lies 1 meV per atom above the crystal, which counts as a tie, and has nearly the same volume.", "No lower state came from starting with parallel or opposed spins.", "The band gap is indirect, from the zone-boundary point k = (0.5, 0, 0.5) to Γ. The least direct gap lies at a point near k = (0, 0, 0.17). Here k is in the reciprocal axes of the conventional cell.", "At its size, the gap in r²SCAN is typically 20 to 40% too narrow, by our tests, and can be under half the real one."]}, "run_times": {"relaxation_and_ground_state": ["The learned potential PET-MAD, first guess at the structure, which DFT may not use (24 atoms): 13 s on 4 vCPUs (AMD EPYC).", "r²SCAN single point, 3 runs (24 atoms): from 6 s (45 k-points, light settings) to 16 s (45 k-points, spin-polarised, light settings) on 4 vCPUs (AMD EPYC), summing to 34 s.", "r²SCAN single point, 2 runs (24 atoms): 5 s (192 k-points) and 6 s (160 k-points) on 16 vCPUs (AMD EPYC).", "r²SCAN relaxation (24 atoms, 81 k-points, 10 steps): 10 s on 16 vCPUs (AMD EPYC).", "r²SCAN single point with band energies, 2 runs (24 atoms, 96 k-points): 8 s (bands at 16 k-points) and 9 s (bands at 60 k-points) on 16 vCPUs (AMD EPYC).", "Together these used 13 vCPU-minutes."]}}